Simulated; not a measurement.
{"formula": "NaOs(PO4)2", "space_group": "C2/m", "property": "relaxed structure and formation energy", "method": {"name": "r²SCAN", "program": "dft", "known_error": "On oxides and halides in our tests, it missed measured formation enthalpies by 0.07 eV per atom and volumes by 1% on average. Its competing phases and elements may have used any of our builds. Put on one zero, their energies agreed within 0.13 meV per atom in nine of ten, but about one magnetic run in fifty ended in another state."}, "notes": ["A learned potential took the relaxation's first steps, and DFT finished it. No distortion of lower symmetry was looked for, except any that an order of spins or orbitals brings, so the crystal may be unstable against one.", "The values with spin–orbit coupling rest on a further run, with no atom moved and the spins started along c. All the others leave it out.", "The hull is built from a list of measured and predicted phases of these elements, in the same method. Most of those were relaxed by a learned potential and then loosely by DFT, which in a few left the potential's cell as it was.", "In our tests the cohesive energies of 22 transition metals missed by 0.4 eV per atom on average, and a compound carries its elements' errors in proportion.", "A label such as O1 counts that element's sites, in the structure's order.", "Through its 6 O, Na shares edges with 2 Os, and corners with 6 P. Through its 6 O, Os shares edges with 2 Na, and corners with 6 P. Through its 4 O, P shares corners with 3 Na and 3 Os.", "The formation energy is relative to bcc Na, hcp Os, black P (measured enthalpies usually start from red P or else from white P, which lies higher) and O₂ molecules.", "Our list of phases has no other structure of this formula, so none was compared.", "Its gap is called direct or indirect in the zone of the magnetic cell, which is twice as large as the crystal's primitive cell and folds its bands.", "The magnetic orders were compared without spin–orbit coupling, which is strong on Os, and can change which is lowest.", "r²SCAN can choose the wrong magnetic order, or give one to a crystal that really has none."], "caution": "Some of these results are doubtful; see the notes after them.", "structure": {"cell": {"a": 8.021, "b": 5.215, "c": 7.297, "beta": 90.13}, "sites": [["Na", "2a", 0, 0, 0], ["Os", "2c", 0, 0, 0.5], ["P", "4i", 0.3544, 0, 0.2825], ["O", "4i", 0.2357, 0, 0.4515], ["O", "4i", 0.2757, 0, 0.1004], ["O", "8j", 0.0301, 0.2597, 0.6903]], "relaxed_in": "r²SCAN", "before_relaxation": {"source": "a calculated one from the Alexandria database", "space_group": "C2/m", "cell": {"a": 8.178, "b": 5.256, "c": 7.583, "beta": 91.56}, "sites": [["Na", "2a", 0, 0, 0], ["Os", "2c", 0, 0, 0.5], ["P", "4i", 0.3481, 0, 0.2872], ["O", "4i", 0.2316, 0, 0.4487], ["O", "4i", 0.2685, 0, 0.109], ["O", "8j", 0.0373, 0.2597, 0.686]]}}, "values": {"formation_energy_eV_per_atom": -1.958, "energy_above_hull_meV_per_atom": 35, "cohesive_energy_eV_per_atom": 5.18, "band_gap_eV": 1.08, "gap_is_direct": true, "least_direct_gap_eV": 1.08, "density_g_per_cm3": 4.39, "volume_Å3_per_atom": 12.72, "magnetic_order": "antiferromagnetic", "kind_of_order_is_decided_in_this_method": true, "net_moment_μB_per_formula_unit": 0.0, "formation_energy_with_spin_orbit_eV_per_atom": -1.96, "band_gap_with_spin_orbit_eV": 1.01, "dimensions_of_bonding": 3, "is_polar": false, "nearest_neighbours_Å": {"P–O": 1.47, "Os–O": 1.92, "Na–O": 2.33}, "neighbours": {"Na": "6 O (2 at 2.33 and 4 at 2.65 Å, the nearest two 180° apart)", "Os": "6 O (2 at 1.92 and 4 at 1.95 Å) [OsO₆ octahedron]", "P": "4 O (1 at 1.47, 1 at 1.56 and 2 at 1.57 Å)", "O1": "1 P at 1.56 Å and 1 Os at 1.92 Å (P–O–Os 138°)", "O2": "1 P at 1.47 Å and 1 Na at 2.33 Å", "O3": "1 P at 1.57 Å, 1 Os at 1.95 Å (P–O–Os 136°) and 1 Na at 2.65 Å"}, "shortest_distances_of_other_pairs_Å": {"Na–Os": 3.65}, "lowest_mixture_of_other_formulas": [{"formula": "OsPO5", "space_group": "C2/c", "share_of_atoms": 0.583, "formation_energy_eV_per_atom": -1.697, "structure_is_by_analogy": true}, {"formula": "NaPO3", "space_group": "P-1", "share_of_atoms": 0.417, "formation_energy_eV_per_atom": -2.407, "structure_is_from": "the Materials Project"}], "energy_above_that_mixture_meV_per_atom": 35}, "notes_on_the_results": {"notes": ["In its magnetic order, a distortion strains the crystal by up to 0.2% and shifts atoms by up to 0.03 Å, which is averaged out in the structure that is given.", "Without a U, the gap in r²SCAN of a compound with moments on an open d shell can be several times too narrow."]}, "run_times": {"relaxation_and_ground_state": ["The learned potential PET-MAD, first guess at the structure, which DFT may not use (12 atoms): 12 s on 4 vCPUs (AMD EPYC).", "r²SCAN single point, 4 runs (12 atoms): from 8 s (120 k-points, light settings) to 14 s (128 k-points, spin-polarised, light settings) on 4 vCPUs (Intel Xeon), summing to 46 s.", "r²SCAN single point, 8 runs (spin-polarised): from 7 s (24 atoms, 60 k-points, light settings) to 28 s (24 atoms, 144 k-points) on 16 vCPUs (Intel Xeon), summing to 1.8 min.", "r²SCAN relaxation, 2 runs (spin-polarised, 7 steps): 9 s (12 atoms, 120 k-points) and 19 s (24 atoms, 32 k-points) on 16 vCPUs.", "r²SCAN single point with band energies, 4 runs (24 atoms, spin-polarised): from 9 s (24 k-points, bands at 15 k-points) to 64 s (144 k-points, bands at 134 k-points) on 16 vCPUs, summing to 2.1 min.", "r²SCAN+SOC single point with band energies (24 atoms, 24 k-points, bands at 15 k-points): 36 s on 16 vCPUs (Intel Xeon).", "Together these used 84 vCPU-minutes."]}}